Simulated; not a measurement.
{"formula": "Co2Ge3Se3", "space_group": "R-3", "property": "spin–orbit splittings at the band edges", "method": {"name": "r²SCAN with spin–orbit coupling", "program": "dft", "known_error": "In our tests on 11 semiconductors with no atom heavier than tellurium, r²SCAN's split-off energies were typically 5% under the measured ones (in Carrier and Wei, arXiv:cond-mat/0403409), while its gaps are usually too narrow, and its spin splittings have had only one test against measurement (Sakano et al., arXiv:1205.3005)."}, "notes": ["The bands, and so the gap, were made self-consistent with spin–orbit coupling, with no atom moved.", "The crystal has an inversion, which with time reversal keeps every level twofold, so no band's spins are split.", "Coordinates of k are in the reciprocal axes of the conventional cell."], "structure": {"cell": {"a": 11.719, "c": 14.382}, "sites": [["Co", "6c", 0, 0, 0.2499], ["Co", "18f", 0.0009, 0.5001, 0.2517], ["Ge", "18f", 0.004, 0.167, 0.8396], ["Ge", "18f", 0.0575, 0.7864, 0.4433], ["Se", "18f", 0.0186, 0.1803, 0.3344], ["Se", "18f", 0.0541, 0.601, 0.6006]], "relaxed_in": "r²SCAN", "starting_structure": "a calculated one from the Materials Project"}, "values": {"r²SCAN_gap_without_the_coupling_eV": 0.74, "r²SCAN_gap_with_the_coupling_eV": 0.73, "valence_top_at": "Γ", "conduction_bottom_at": "near k = (0.39, −0.16, 0.6)", "valence_spin_splitting_meV": 0, "valence_spin_splitting_coefficient_α_eV_Å": 0, "conduction_spin_splitting_meV": 0, "conduction_spin_splitting_coefficient_α_eV_Å": 0}, "ground_state": {"method": "r²SCAN", "program": "dft", "energy_above_hull_meV_per_atom": 0, "magnetic_order": "none"}, "notes_on_the_results": {"notes": ["Without the coupling, neither edge is a threefold level that lies clear of the other bands, so no split-off energy is given.", "The remaining notes are on the crystal's structure and ground state.", "At its size, the gap in r²SCAN is typically 20 to 40% too narrow, by our tests, and can be under half the real one."]}, "run_times": {"this_property": ["r²SCAN+SOC single point with band energies (32 atoms, 32 k-points, with a search for the band edges over many further k-points): 50 s on 16 vCPUs (AMD EPYC)."]}}